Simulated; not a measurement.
{"formula": "YbNi2Ge", "space_group": "P6_3/mmc", "property": "orbital make-up of the electronic states", "method": {"name": "r²SCAN, with Löwdin's projections of the states", "program": "our DFT code", "known_error": "In our tests on 61 crystals, our DFT code and VASP agreed within 0.05 eV on a centre and 1 point on a share nine times in ten, but another choice of orbitals often changes a share by 10 to 60% of itself, and typically moves a centre by 0.1 eV, or by 0.3 for an early metal's d and 0.7 for a metal's p."}, "notes": ["Our DFT code projects the states on free atoms' orbitals, made orthogonal by Löwdin's method, and our own script averages over energy, so counts and shares are approximate.", "A shell's centre is the mean energy of the middle 80% of its filled states, over all its element's atoms, and its marks are the means around their 10% and 90% points. Its count includes its share of the bonds, so a formally empty shell has one too.", "Energies are from the Fermi level, and states are counted down to −12 eV, or −17 for Yb 5d, Ge 4s and Ge 4p. A shell may have gaps between its marks, so its centre is a mean and needn't be a level. Weight in a distant band can pull a mark far out, and the centre too.", "Densities of states are of both spins, and are converged to about 5%, except beside narrow peaks and in dips. Those at the Fermi level are averaged over about 0.1 eV, so beside a steep edge they take in its tail.", "The rest of the states lies in shells that aren't named, such as most elements' outer s, or in no orbital, as between the atoms. Most metals' empty p shells aren't projected on, so their neighbours' counts and shares take in part of that weight.", "The d shell of Yb is wide enough to take in part of the neighbours' states, so its weight in the filled states and at the Fermi level can be too high.", "These states are calculated without spin–orbit coupling, which would split Yb 4f.", "The remaining notes are on the crystal's structure and ground state.", "r²SCAN binds trivalent Yb too weakly, by about 0.6 eV for each Yb atom beyond its usual error, and divalent YbCl₂ by 0.4, in our tests against measurement. It also puts Yb's filled 4f levels too high, which narrows the gap of a compound of divalent Yb or closes it."], "caution": "The crystal's structure or ground state is in some doubt; see the notes after the results.", "values": {"filled_shells": {"Yb 5d": {"electrons_per_atom": 1.9, "centre_eV": -3.47, "lower_mark_eV": -9.6, "upper_mark_eV": -0.5}, "Yb 4f": {"electrons_per_atom": 13.7, "centre_eV": -0.28, "lower_mark_eV": -0.4, "upper_mark_eV": -0.2}, "Ni 3d": {"electrons_per_atom": 8.9, "centre_eV": -2.0, "lower_mark_eV": -3.5, "upper_mark_eV": -1.0}, "Ge 4s": {"electrons_per_atom": 1.3, "centre_eV": -9.68, "lower_mark_eV": -10.7, "upper_mark_eV": -5.9}, "Ge 4p": {"electrons_per_atom": 3.2, "centre_eV": -3.74, "lower_mark_eV": -5.8, "upper_mark_eV": -0.9}}, "states_at_the_fermi_level_per_eV_per_atom": 0.95, "mean_states_per_eV_per_atom_in_ranges_from_the_fermi_level": {"−1.5 to 0 eV": 3.55, "−0.3 to 0 eV": 8.01, "0 to 0.3 eV": 0.71, "0 to 1.5 eV": 0.55}, "shares_at_the_fermi_level_percent": {"Yb 4f": 46, "Ni 3d": 26, "Ge 4p": 12, "Yb 5d": 9, "Ge 4s": 1, "the rest": 7}, "states_at_the_fermi_level_per_eV_per_atom_of_its_element": {"Yb 5d": 0.33, "Yb 4f": 1.77, "Ni 3d": 0.49, "Ge 4s": 0.024, "Ge 4p": 0.46}}, "structure": {"cell": {"a": 4.037, "c": 9.314}, "sites": [["Yb", "2c", "1/3", "2/3", 0.25], ["Ni", "4f", "1/3", "2/3", 0.5496], ["Ge", "2a", 0, 0, 0]], "relaxed_in": "r²SCAN", "starting_structure": "a calculated one from the Alexandria database"}, "ground_state": {"method": "r²SCAN", "program": "our DFT code", "energy_above_hull_meV_per_atom": 42, "magnetic_order": "none"}, "notes_on_the_results": {"notes": ["Within 1.5 eV of the Fermi level the density of states, per eV and atom and averaged over about 0.1 eV, is highest (15.07) at −0.30 eV. It stays above half of that from −0.38 to −0.18 eV. Within 1.5 eV of the Fermi level it is lowest (0.29) at the upper end of that range.", "The remaining notes are on the crystal's structure and ground state.", "Spin–orbit coupling takes the ground state's density of states at the Fermi level from 0.95 to 2.03 per eV per atom. So large a change may come from a sharp peak, and is then unreliable."]}, "run_times": {"this_property": ["Our DFT code, r²SCAN single point with density of states (8 atoms, 400 k-points, 2,527-point k-mesh for the density of states): 25 s on 4 vCPUs (AMD EPYC)."]}}